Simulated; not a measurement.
{"formula": "CuZn2", "space_group": "Pnma", "property": "optical response and colour of a metal", "method": {"name": "r²SCAN", "program": "dft", "known_error": "In our tests on 21 metals, its reflectance near 633 nm missed the measured one by 4 percentage points in the median, but by 19 to 28 in copper, TiN and AuAl₂, and in an earlier test by 38 in VN."}, "notes": ["The spectrum is that of independent particles, without local fields or spin–orbit coupling. The free electrons' damping isn't calculated, but taken as 0.1 eV. The transitions between bands are smeared by 0.1 eV, and their lifetimes, which would smooth peaks and dips, are left out.", "A reflectance is a flat surface's at normal incidence, and the colour is that of its mirror reflection in daylight. They and ε are means over polarisations. The film is free-standing and has that mean ε, and the sunlight is AM1.5G. The sphere is far smaller than the wavelength, and a value for a range is a mean over photon energy. The dip is the lowest clear local minimum from 390 to 750 nm, and its place is only rough.", "r²SCAN puts the filled d bands of Cu too high, so any transitions from them begin too low, in a true metal by some tenths of an eV.", "The lowest plasmon is taken as the first energy at which ε₁ rises through zero with an ε₂ under 2, or under 5 if that zero is sharp. The strongest peak of energy loss can lie far higher. Over 8 eV ε₁ often grazes zero, so the plasmon can be many eV wide, and another zero could have counted. Its energy hasn't been tested against measurement."], "caution": "The crystal's structure or ground state is in some doubt; see the notes after the results.", "values": {"unscreened_plasma_energy_of_free_electrons_eV": 9.16, "least_unscreened_plasma_energy_over_polarisations_eV": 9.08, "polarisation_of_plasmon_and_onset": "none, as they are those of the mean ε", "lowest_plasmon_eV": 12.16, "interband_onset_eV": null, "reflectance_percent": {"450 nm": 59, "550 nm": 36, "633 nm": 75, "650 nm": 77}, "permittivity_at_633_nm": {"ε1": -8.1, "ε2": 6.4}, "dip_in_reflectance": {"wavelength_nm": 560, "reflectance_percent": 32}, "interband_ε2": {"0.5 eV": 22, "0.75 eV": 6.1, "1 eV": 3.1, "1.25 eV": 2.4, "1.5 eV": 1.7, "2 eV": 5.4, "3 eV": 20, "5 eV": 4.2}, "plasmonic_quality_−ε1/ε2_at_633_nm": 1.2, "colour_CIELAB": {"L*": 75, "a*": 23, "b*": -10, "C*": 25}, "sunlight_absorbed_by_an_opaque_piece_percent": 22, "daylight_through_a_10_nm_film_percent": 40, "width_of_hyperbolic_range_eV": 0.0, "absorption_of_a_small_sphere_in_water_um2_per_um3": {"400 to 700 nm": 17, "700 to 1350 nm": 1.6}, "mean_interband_ε2_from_800_to_2500_nm": 5.1}, "structure": {"cell": {"a": 4.6, "b": 4.239, "c": 7.936}, "sites": [["Cu", "4c", 0.1731, 0.25, 0.1662], ["Zn", "4c", 0.1528, 0.25, 0.8316], ["Zn", "4c", 0.1683, 0.25, 0.4927]], "relaxed_in": "r²SCAN", "starting_structure": "a calculated one from the Alexandria database"}, "ground_state": {"method": "r²SCAN", "program": "dft", "energy_above_hull_meV_per_atom": 23, "magnetic_order": "none"}, "notes_on_the_results": {"notes": ["The free electrons' plasma energy is 9.16 eV (9.1 along a, 9.2 along b and 9.2 along c). The mean ε₁ first rises through zero at 2.18 eV, but with an ε₂ of 7.5 that is too damped to count as a plasmon. The lowest zero that is sharp, or has little loss, is the plasmon at 12.16 eV. By axis, the lowest plasmons are: 2.16 eV along a, none under 8 eV (a zero at 2.28 eV is too damped) along b and 2.17 eV along c.", "Up to 8 eV, the mean ε₂ of the transitions between bands has a local peak of 22 at 2.7 eV. It is already over 1 at 0.3 eV, the lowest energy that is looked at, so no onset is given. A clear window, in which it stays under 1 just above the plasmon, is looked for only where the plasmon lies under 5 eV.", "At 633 nm, by axis, ε is −8.9 + 3.2i along a, −5.0 + 14i along b and −10 + 2.5i along c. Depending on the polarisation, it reflects 82% along a, 56% along b and 87% along c, a contrast of 31 points.", "Between 0.5 and 5 eV, a small sphere of it in water absorbs with its most prominent peak at 2.10 eV, where its cross-section for each volume is 57 μm² per μm³ and ε is −3.9 + 2.4i for the polarisation that absorbs most. By 5 eV that cross-section has risen further, to 102. The sphere's plasmon needs ε₁ near −3.5 and a small ε₂.", "From 2.37 eV to 2.64 eV, ε₁ is negative for one polarisation and positive for another, and that is the widest of several such stretches. But to count as hyperbolic it has to be larger in size than ε₂ in both, and no such range is 0.05 eV wide. Within that stretch it comes nearest at 2.54 eV, where ε is 3.2 + 21i along a, −3.3 + 22i along b and 2.8 + 21i along c.", "The remaining notes are on the crystal's structure and ground state.", "Learned potentials relaxed some other structures of this formula and put them higher, and DFT didn't calculate them, so one may still be lower."]}, "run_times": {"this_property": ["r²SCAN single point with independent-particle optics (12 atoms, 392 k-points, 196-point k-mesh for the optics, 138 bands, k·p interpolation between the k-points): 83 s on 4 vCPUs (Intel Xeon)."]}}